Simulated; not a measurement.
{"formula": "Li2IrO3", "space_group": "C2/m", "property": "the electronic and static permittivities, Born charges and optical vibrations at Γ", "method": {"name": "the dielectric response, starting from the crystal as relaxed in BLYP", "program": "our DFT code", "as_run": ["Our DFT code calculated the response to a field and the vibrations at Γ by perturbation theory in BLYP, for the relaxed crystal."], "in_general": "Perturbation theory gives the electronic permittivity and, except in most magnets, the Born charges. Where it can't take the ground state's functional, another stands in. Harmonic vibrations give the ions' part. Against measurements, r²SCAN's electronic permittivity was typically 5% off (HSE06's 2%), at worst 31% high or 66% low, and the top frequency 3%. Across 120 crystals, r²SCAN's static permittivity was typically 4% off below 20, and 21% above. Our DFT code gives the electrons' response and force constants. A repeat uses VASP. Our own scripts take slopes where runs give only forces or Berry phases, impose symmetry and sum rules, find the modes, and apply Gonze and Lee's formulas.", "caveats": ["In our tests r²SCAN's ε∞ was 7% above measurement in GaAs, but 29% in Cu₂O, whose band edge has d states."]}, "notes": ["Our DFT code calculated the response to a field and the vibrations at Γ by perturbation theory in BLYP, for the relaxed crystal."], "caution": "Some of these results are doubtful; see the notes after them.", "structure": {"cell": {"a": 5.427, "b": 8.587, "c": 5.322, "beta": 111.72}, "sites": [["Li", "2a", 0, 0, 0], ["Li", "2d", 0, 0.5, 0.5], ["Li", "4g", 0, 0.3385, 0], ["Ir", "4h", 0, 0.1561, 0.5], ["O", "4i", 0.2585, 0, 0.7624], ["O", "8j", 0.2523, 0.1744, 0.2817]], "relaxed_in": "BLYP", "starting_structure": "a calculated one from the Open Quantum Materials Database"}, "values": {"electronic_permittivity": null, "static_permittivity": null, "refractive_index": null, "birefringence": null, "lowest_optical_vibration_at_Γ_in_cm⁻¹": null, "highest_vibration_at_Γ_without_the_longitudinal_shift_in_cm⁻¹": null, "highest_vibration_at_Γ_with_the_longitudinal_shift_in_cm⁻¹": null}, "notes_on_the_results": {"notes": ["This tool's values are printed only as calculated, and are too unsure to count as results. In BLYP the least direct gap is only 0.22 eV, under our limit of 0.3 eV, below which the response to a field may not be converged.", "Electronic permittivity ε∞, with the ions held: 18.79 along b, and from 4.73 to 12.96 in the plane of a and c, with a mean of 12.16. Well below the gap and above the vibrations, the mean gives a refractive index of 3.487, and the birefringence is 2.160. In BLYP, whose gaps are usually too narrow, the least direct gap is only 0.22 eV, so the index and the figures that follow from it may be too large. In our tests r²SCAN's ε∞ was 7% above measurement in GaAs, but 29% in Cu₂O, whose band edge has d states.", "Born charges in e, as means over directions: Li1 +1.64 (principal values +1.18, +1.78 and +1.97), Li2 +1.13 (principal values +0.38, +1.21 and +1.79), Li3 +1.20 (principal values +0.63, +1.22 and +1.74), Ir +2.70 (principal values +0.87, +3.61 and +3.61), O1 −1.19 (principal values −1.66, −1.46 and −0.46), O2 −2.04 (principal values −3.51, −1.91 and −0.71).", "The static permittivity is too unsure to count as a result. A vibration at Γ is imaginary, at 108i cm⁻¹, so in BLYP the crystal would distort, unless zero-point motion or heat holds it. The ions' response holds only at a minimum. Moving the atoms along the vibration at 108i cm⁻¹ would lower the space group to Cm. From the electrons and the real vibrations alone, the static permittivity would be 34.3 along b, and from 14.8 to 23.6 in the plane of a and c, with a mean of 24.3.", "Optical vibrations at Γ, without the longitudinal shift, run from 108i to 629 cm⁻¹, and number 33. The lowest one's kinetic energy is 95% Li, and the highest one's 99% O. With the field that a long polar wave brings, the highest frequency in any direction is 634 cm⁻¹, and that vibration's kinetic energy is 81% O and 10% Li.", "By site, the lowest vibration's kinetic energy is 65% Li3 and 25% Li1."], "on_the_method": {"caveats": ["This tool's values are printed only as calculated, and are too unsure to count as results.", "In BLYP, whose gaps are usually too narrow, the least direct gap is only 0.22 eV, so the index and the figures that follow from it may be too large.", "The static permittivity is too unsure to count as a result. A vibration at Γ is imaginary, at 108i cm⁻¹, so in BLYP the crystal would distort, unless zero-point motion or heat holds it."]}}, "run_times": {"this_calculation": ["Our DFT code, BLYP DFPT Γ-point phonons, permittivity and Born charges with their ground state (12 atoms, 384 k-points, further k-points of its own for the field's response): 48 s on 16 vCPUs (AMD EPYC)."]}}